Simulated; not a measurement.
{"formula": "Li2AgBiF6", "space_group": "R3", "property": "Bader charges", "method": {"name": "r²SCAN, with Bader's analysis of the density", "program": "our DFT code", "known_error": "In our tests on over 100 crystals, our DFT code's and VASP's mean charges of an element differed by 0.01 e in the median, and by about 0.3 e at most, in perchlorates, where our DFT code's match a calculation with all the electrons."}, "notes": ["A Bader charge is not an oxidation state: in a salt it's usually smaller, and in an alloy it also counts how the atoms share the space.", "Our own script averages the atoms' charges, and gives any maximum of the density on a bond between two like atoms of a non-metal or metalloid to those atoms.", "The values leave out spin–orbit coupling.", "The remaining notes are on the crystal's structure and ground state.", "r²SCAN puts Cu's and Ag's filled d levels too high, so such a compound's gap is typically 1 to 2 eV too narrow, and can close.", "With spin–orbit coupling a gap in r²SCAN is usually too narrow, so it needn't be nearer the real one than the gap without."], "values": {"mean_charges_e": {"Li": 0.92, "Ag": 0.79, "Bi": 2.22, "F": -0.81}, "mean_basin_volumes_Å3": {"Li": 2.8, "Ag": 17.9, "Bi": 17.6, "F": 12.9}}, "structure": {"cell": {"a": 5.52, "c": 13.46}, "sites": [["Li", "3a", 0, 0, 0], ["Li", "3a", 0, 0, 0.487], ["Ag", "3a", 0, 0, 0.2332], ["Bi", "3a", 0, 0, 0.7156], ["F", "9b", -0.0012, 0.5864, 0.7493], ["F", "9b", 0.0247, 0.442, 0.2608]], "relaxed_in": "r²SCAN", "starting_structure": "a calculated one from the Alexandria database"}, "ground_state": {"method": "r²SCAN", "program": "our DFT code", "energy_above_hull_meV_per_atom": 27, "magnetic_order": "none"}, "run_times": {"this_property": ["Our DFT code, r²SCAN single point with Bader charges (10 atoms, 7×7×7 k-mesh): 23 s on 4 vCPUs (Intel Xeon)."]}}